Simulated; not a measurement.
{"formula": "Rb8Rh3O8", "space_group": "C2/m", "property": "Bader charges", "method": {"name": "r²SCAN+rVV10, with Bader's analysis of the density", "program": "our DFT code", "known_error": "In our tests on over 100 crystals, our DFT code's and VASP's mean charges of an element differed by 0.01 e in the median, and by about 0.3 e at most, in perchlorates, where our DFT code's match a calculation with all the electrons."}, "notes": ["Sites are numbered by element in the order of the structure's list, and are given only where an element's atoms differ by 0.05 e or more.", "A Bader charge is not an oxidation state: in a salt it's usually smaller, and in an alloy it also counts how the atoms share the space.", "Our own script averages the atoms' charges, and gives any maximum of the density on a bond between two like atoms of a non-metal or metalloid to those atoms.", "Electrons between the atoms, as in an electride, count as an atom's unless the density has a maximum there.", "The remaining notes are on the crystal's structure and ground state.", "Without a U, r²SCAN+rVV10 can turn an insulating oxide or halide with moments into a metal.", "r²SCAN+rVV10 can give a metal moments that are too large, or that the real one lacks, and can choose the wrong order."], "caution": "The crystal's structure or ground state is in some doubt; see the notes after the results.", "values": {"mean_charges_e": {"Rb": 0.82, "Rh": 0.68, "O": -1.07}, "charges_of_unlike_sites_e": {"Rh1": 0.17, "Rh2": 0.93, "O1": -1.13, "O2": -1.04, "O3": -1.04, "O4": -1.08}, "mean_basin_volumes_Å3": {"Rb": 27.0, "Rh": 27.2, "O": 17.4}}, "structure": {"cell": {"a": 19.974, "b": 5.693, "c": 8.001, "beta": 106}, "sites": [["Rb", "4i", 0.1028, 0, 0.4659], ["Rb", "4i", 0.1647, 0, 0.9534], ["Rb", "4i", 0.3046, 0, 0.7213], ["Rb", "4i", 0.4794, 0, 0.2503], ["Rh", "2a", 0, 0, 0], ["Rh", "4i", 0.3114, 0, 0.2987], ["O", "4i", 0.0222, 0, 0.7912], ["O", "4i", 0.2259, 0, 0.3345], ["O", "4i", 0.3236, 0, 0.0828], ["O", "4i", 0.3898, 0, 0.4833]], "relaxed_in": "r²SCAN+rVV10", "starting_structure": "a calculated one from the Alexandria database"}, "ground_state": {"method": "r²SCAN+rVV10", "program": "our DFT code", "energy_above_hull_meV_per_atom": 59, "magnetic_order": "ferromagnetic", "kind_of_order_is_decided_in_this_method": false}, "notes_on_the_results": {"notes": ["The remaining notes are on the crystal's structure and ground state.", "The magnetic order is undecided, since the lowest states are too close to rank with confidence.", "The ground state leaves out spin–orbit coupling, which is strong on Rh, and can change or remove the moments, and with them the order and any gap."]}, "run_times": {"this_property": ["Our DFT code, r²SCAN+rVV10 single point with Bader charges (19 atoms, 240 k-points, spin-polarised): 50 s on 16 vCPUs (AMD EPYC)."]}}